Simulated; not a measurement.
{"formula": "CuInS2", "space_group": "I-42d", "property": "relaxed structure and ground state", "method": {"name": "r²SCAN", "program": "VASP 6.6.1", "in_general": "The crystal is relaxed with density functional theory in VASP, a plane-wave PAW code, using r²SCAN, a meta-GGA functional, with spin. DFT starts from a learned potential's guess (PET-MAD or PET-OMat) where that lies near the starting structure, and from the starting structure too where the guess goes far. A few collinear magnetic orders are tried wherever a moment survives, and the relaxation keeps the starting symmetry unless such an order lowers it. All this is at 0 K, for perfectly ordered crystals, without zero-point energy, spin–orbit coupling, a Hubbard U or long-range dispersion forces. VASP gives the energies, forces and stresses, and our own optimiser moves the atoms and the cell, with the stress corrected for the finite cutoff."}, "structure": {"cell": {"a": 5.521, "c": 11.119}, "sites": [["Cu", "4a", 0, 0, 0], ["In", "4b", 0, 0, 0.5], ["S", "8d", 0.2216, 0.25, 0.125]], "relaxed_in": "r²SCAN", "starting_structure": "a measured one from the Crystallography Open Database", "before_relaxation": {"space_group": "I-42d", "cell": {"a": 5.523, "c": 11.12}, "sites": [["Cu", "4a", 0, 0, 0], ["In", "4b", 0, 0, 0.5], ["S", "8d", 0.214, 0.25, 0.125]]}}, "values": {"volume_Å3_per_atom": 21.18, "density_g_per_cm3": 4.75, "formation_energy_eV_per_atom": -0.645, "cohesive_energy_eV_per_atom": 3.68, "band_gap_eV": 0.35, "least_direct_gap_eV": 0.35, "magnetic_order": "none"}, "measured": ["Measured at an unlisted temperature: a = 5.523 Å and c = 11.120 Å (Brandt et al., Solid State Communications, 1973; COD 9009929). The relaxed volume is 0.1% smaller. In the measured cell, the relaxed fractional coordinates put every atom within 0.05 Å of its measured place."], "notes_on_the_results": {"notes": ["Relaxed CuInS₂: space group I-42d, 8 atoms in the primitive cell, 21.18 Å³ per atom, 4.75 g/cm³", "Neighbours: Cu has 4 S at 2.31 Å [CuS₄ tetrahedron]. In has 4 S at 2.49 Å [InS₄ tetrahedron]. S has 2 Cu at 2.31 Å and 2 In at 2.49 Å. The shortest Cu–In distance is 3.90 Å, Cu–Cu 3.92 Å and In–In 3.92 Å.", "Formation energy: −0.645 eV per atom, from fcc Cu (space group Fm-3m), tetragonal In (space group I4/mmm) and orthorhombic S₈ (space group Fddd).", "Magnetism: no moments survive from a start with parallel spins.", "Band gap (r²SCAN): 0.35 eV, direct, at Γ."]}, "run_times": {"this_calculation": ["VASP, r²SCAN single point, 3 runs (8 atoms): from 85 s (147 k-points) to 98 s (128 k-points) on 4 vCPUs (Intel Xeon), summing to 4.5 min.", "The learned potential PET-OMat, finite-difference Hessian to precondition DFT's relaxation (8 atoms): 11 s on 4 vCPUs (AMD EPYC).", "VASP, r²SCAN relaxation (8 atoms, 75 k-points, 3 steps): 3.8 min on 4 vCPUs (Intel Xeon).", "VASP, r²SCAN single point with band energies (8 atoms, 147 k-points, bands at 93 k-points): 5.5 min on 4 vCPUs (Intel Xeon).", "Together these used 56 vCPU-minutes."]}}